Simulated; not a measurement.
{"formula": "CaMgAg2Sb2", "space_group": "Pm", "property": "electric field gradients and quadrupole couplings", "method": {"name": "r²SCAN", "program": "dft", "known_error": "In our tests on 74 crystals, 83 quadrupole couplings of various elements lay typically 10% from the measured ones, and within 25% four times in five, though small ones can be far off."}, "notes": ["The gradients are for atoms at rest. Vzz is the tensor's principal value of largest size. A coupling is the size of eQVzz/h, for the isotope's tabulated quadrupole moment Q (Stone, IAEA, INDC(NDS)-0833, 2021). A site's number counts its element's sites in the structure's order.", "Spin–orbit coupling is left out, which can move the gradients at and beside Sb. In our tests it moved some heavy elements' by next to nothing, and Bi's in Bi₂Se₃ by over half."], "caution": "Some of these results are doubtful; see the notes after them.", "values": {"sites": {"Ca1": {"Vzz_1e21_V_per_m2": 0.46, "asymmetry": 0.05, "isotope": "43Ca", "quadrupole_coupling_size_MHz": 0.454, "highest_NQR_line_MHz": 0.097}, "Ca2": {"Vzz_1e21_V_per_m2": -0.63, "asymmetry": 0.18, "isotope": "43Ca", "quadrupole_coupling_size_MHz": 0.623, "highest_NQR_line_MHz": 0.133}, "Ca3": {"Vzz_1e21_V_per_m2": -0.1, "asymmetry": 0.13, "isotope": "43Ca", "quadrupole_coupling_size_MHz": 0.101, "highest_NQR_line_MHz": 0.022}, "Ca4": {"Vzz_1e21_V_per_m2": -0.23, "asymmetry": 0.97, "isotope": "43Ca", "quadrupole_coupling_size_MHz": 0.222, "highest_NQR_line_MHz": 0.043}, "Mg1": {"Vzz_1e21_V_per_m2": 0.08, "asymmetry": 0.1, "isotope": "25Mg", "quadrupole_coupling_size_MHz": 0.364, "highest_NQR_line_MHz": 0.109}, "Mg2": {"Vzz_1e21_V_per_m2": -0.15, "asymmetry": 0.44, "isotope": "25Mg", "quadrupole_coupling_size_MHz": 0.734, "highest_NQR_line_MHz": 0.213}, "Mg3": {"Vzz_1e21_V_per_m2": 0.41, "asymmetry": 0.7, "isotope": "25Mg", "quadrupole_coupling_size_MHz": 1.98, "highest_NQR_line_MHz": 0.551}, "Mg4": {"Vzz_1e21_V_per_m2": 0.11, "asymmetry": 0.38, "isotope": "25Mg", "quadrupole_coupling_size_MHz": 0.522, "highest_NQR_line_MHz": 0.152}, "Ag1": {"Vzz_1e21_V_per_m2": 1.1, "asymmetry": 0.11}, "Ag2": {"Vzz_1e21_V_per_m2": -2.27, "asymmetry": 0.04}, "Ag3": {"Vzz_1e21_V_per_m2": -2.72, "asymmetry": 0.98}, "Ag4": {"Vzz_1e21_V_per_m2": 1.96, "asymmetry": 0.77}, "Ag5": {"Vzz_1e21_V_per_m2": -3.4, "asymmetry": 0.9}, "Ag6": {"Vzz_1e21_V_per_m2": 9.29, "asymmetry": 0.07}, "Ag7": {"Vzz_1e21_V_per_m2": -2.88, "asymmetry": 0.83}, "Ag8": {"Vzz_1e21_V_per_m2": -2.95, "asymmetry": 0.78}, "Sb1": {"Vzz_1e21_V_per_m2": -15.3, "asymmetry": 0.1, "Vzz_axis": "at 57° to its shortest bond (to Ag)", "isotope": "121Sb", "quadrupole_coupling_size_MHz": 200, "highest_NQR_line_MHz": 60.0}, "Sb2": {"Vzz_1e21_V_per_m2": -8.52, "asymmetry": 0.23, "Vzz_axis": "at 40° to its shortest bond (to Ag)", "isotope": "121Sb", "quadrupole_coupling_size_MHz": 112, "highest_NQR_line_MHz": 33.2}, "Sb3": {"Vzz_1e21_V_per_m2": -7.74, "asymmetry": 0.38, "Vzz_axis": "at 54° to its shortest bond (to Ag)", "isotope": "121Sb", "quadrupole_coupling_size_MHz": 102, "highest_NQR_line_MHz": 29.7}, "Sb4": {"Vzz_1e21_V_per_m2": 2.91, "asymmetry": 0.35, "Vzz_axis": "at 88° to its shortest bond (to Ag)", "isotope": "121Sb", "quadrupole_coupling_size_MHz": 38.2, "highest_NQR_line_MHz": 11.2}, "Sb5": {"Vzz_1e21_V_per_m2": 8.76, "asymmetry": 0.29, "Vzz_axis": "towards a neighbouring Mg", "isotope": "121Sb", "quadrupole_coupling_size_MHz": 115, "highest_NQR_line_MHz": 33.9}, "Sb6": {"Vzz_1e21_V_per_m2": 7.09, "asymmetry": 0.38, "Vzz_axis": "at 62° to its shortest bond (to Ag)", "isotope": "121Sb", "quadrupole_coupling_size_MHz": 93.1, "highest_NQR_line_MHz": 27.2}, "Sb7": {"Vzz_1e21_V_per_m2": 14.9, "asymmetry": 0.13, "Vzz_axis": "towards a neighbouring Mg", "isotope": "121Sb", "quadrupole_coupling_size_MHz": 196, "highest_NQR_line_MHz": 58.6}, "Sb8": {"Vzz_1e21_V_per_m2": -2.48, "asymmetry": 0.95, "Vzz_axis": "at 30° to its shortest bond (to Ag)", "isotope": "121Sb", "quadrupole_coupling_size_MHz": 32.5, "highest_NQR_line_MHz": 8.66}}}, "structure": {"cell": {"a": 9.421, "b": 4.707, "c": 14.114, "beta": 109.26}, "sites": [["Ca", "1a", 0, 0, 0], ["Ca", "1a", 0.2507, 0, 0.4962], ["Ca", "1a", 0.5054, 0, 0.9963], ["Ca", "1b", 0.1254, 0.5, 0.7397], ["Mg", "1a", 0.7432, 0, 0.4913], ["Mg", "1b", 0.3741, 0.5, 0.244], ["Mg", "1b", 0.6507, 0.5, 0.751], ["Mg", "1b", 0.8795, 0.5, 0.2547], ["Ag", "1a", 0.1882, 0, 0.8722], ["Ag", "1a", 0.4412, 0, 0.3627], ["Ag", "1a", 0.6873, 0, 0.8607], ["Ag", "1a", 0.9272, 0, 0.3708], ["Ag", "1b", 0.0658, 0.5, 0.1349], ["Ag", "1b", 0.3493, 0.5, 0.6307], ["Ag", "1b", 0.5729, 0.5, 0.1317], ["Ag", "1b", 0.8006, 0.5, 0.6084], ["Sb", "1a", 0.1248, 0, 0.2507], ["Sb", "1a", 0.3801, 0, 0.7462], ["Sb", "1a", 0.6286, 0, 0.2463], ["Sb", "1a", 0.8725, 0, 0.7381], ["Sb", "1b", 0.2531, 0.5, 0.0014], ["Sb", "1b", 0.5003, 0.5, 0.4872], ["Sb", "1b", 0.7529, 0.5, 0.9955], ["Sb", "1b", 1, 0.5, 0.4938]], "relaxed_in": "r²SCAN", "starting_structure": "a calculated one from the Open Quantum Materials Database"}, "ground_state": {"method": "r²SCAN", "program": "dft", "energy_above_hull_meV_per_atom": 76, "magnetic_order": "none"}, "notes_on_the_results": {"notes": ["By Löwdin's projections, Sb1's p orbital along the axis of Vzz holds 1.47 electrons, and the two across it 1.43 each on average; Sb5's p orbital along the axis of Vzz holds 1.39 electrons, and the two across it 1.41 each on average; Sb7's p orbital along the axis of Vzz holds 1.40 electrons, and the two across it 1.43 each on average. These counts move charge from anions to cations, so they compare only between sites with like neighbours, and to about 0.03 electron. In our tests an imbalance of under 0.2 electron followed the gradient poorly.", "At Ca1, Ca2, Ca3, Ca4, Mg1, Mg2, Mg3, Mg4, Ag1, Ag2, Ag3, Ag4, Ag5, Ag6, Ag7 and Ag8, a coarser mesh of k-points may change the gradient by up to a quarter, or by 0.04 × 10²¹ V/m² where it is small.", "Where the asymmetry is near 1, Vzz's sign and axis say little."]}, "run_times": {"this_property": ["r²SCAN single point with electric field gradients, 2 runs (24 atoms): 1.8 min (168 k-points) and 3.5 min (336 k-points) on 16 vCPUs (Intel Xeon).", "r²SCAN single point (24 atoms, 168 k-points): 2.9 min on 16 vCPUs (Intel Xeon).", "Together these used 2.2 vCPU-hours."]}}